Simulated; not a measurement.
{"formula": "CdZn4Te5", "space_group": "P3m1", "property": "dielectric response", "method": {"name": "r²SCAN perturbation theory for the field, and r²SCAN+rVV10 finite displacements for the vibrations, at 0 K", "program": "dft", "known_error": "In our tests against measurements, in r²SCAN, electronic permittivities of main-group and closed-shell compounds were typically 4% too high (65 crystals), and static ones under 20 were 4% off (85, mostly measured at room temperature)."}, "notes": ["In our tests on crystals that have gaps under 1.5 eV and no Pb or Bi, the electronic permittivity was up to 40% off.", "The indices and the reflectance, at normal incidence, hold well below the gap and above the vibrations, and the polarisability is by Clausius and Mossotti's relation. A single permittivity is a mean over directions, and the single index and the reflectance follow from the mean electronic permittivity. The principal indices are listed lowest first, and the birefringence is their spread.", "Tensors have x along a and y in the plane of a and b, and a Born tensor is that of the atom at its site's listed position, with a row for each direction of the field. An element's sites are numbered in the structure's order.", "The listed frequencies are harmonic, at Γ and transverse, with each degenerate set given once. Stability away from Γ wasn't calculated.", "The static permittivity is for a cell that keeps its shape, so it leaves out any part from a piezoelectric strain.", "The values leave out spin–orbit coupling.", "The remaining notes are on the crystal's structure and ground state.", "The gap in r²SCAN+rVV10 is typically 20 to 30% too narrow, by our tests.", "With spin–orbit coupling a gap in r²SCAN+rVV10 is usually too narrow, so it needn't be nearer the real one than the gap without."], "caution": "Some of these results are doubtful; see the notes after them.", "values": {"static_permittivity": 10.1, "electronic_permittivity": 7.62, "ionic_permittivity": 2.49, "refractive_index": 2.76, "principal_refractive_indices": [2.745, 2.745, 2.788], "birefringence": 0.043, "reflectance_below_the_gap": 0.219, "electronic_polarisability_Å3_per_formula_unit": 48.2, "static_permittivity_tensor": [[9.95, 0, 0], [0, 9.95, 0], [0, 0, 10.4]], "electronic_permittivity_tensor": [[7.54, 0, 0], [0, 7.54, 0], [0, 0, 7.77]], "born_charges_e": [{"site": "Cd1", "mean": 2.04, "tensor": [[1.93, 0, 0], [0, 1.93, 0], [0, 0, 2.26]]}, {"site": "Cd2", "mean": 2.05, "tensor": [[1.94, 0, 0], [0, 1.94, 0], [0, 0, 2.27]]}, {"site": "Zn1", "mean": 2.0, "tensor": [[1.97, 0, 0], [0, 1.97, 0], [0, 0, 2.05]]}, {"site": "Zn2", "mean": 2.0, "tensor": [[1.97, 0, 0], [0, 1.97, 0], [0, 0, 2.05]]}, {"site": "Zn3", "mean": 1.99, "tensor": [[1.96, 0, 0], [0, 1.96, 0], [0, 0, 2.05]]}, {"site": "Zn4", "mean": 2.0, "tensor": [[1.97, 0, 0], [0, 1.97, 0], [0, 0, 2.07]]}, {"site": "Zn5", "mean": 2.0, "tensor": [[1.99, 0, 0], [0, 1.99, 0], [0, 0, 2.0]]}, {"site": "Zn6", "mean": 2.0, "tensor": [[1.97, 0, 0], [0, 1.97, 0], [0, 0, 2.05]]}, {"site": "Zn7", "mean": 2.0, "tensor": [[1.97, 0, 0], [0, 1.97, 0], [0, 0, 2.05]]}, {"site": "Zn8", "mean": 2.0, "tensor": [[1.94, 0, 0], [0, 1.94, 0], [0, 0, 2.12]]}, {"site": "Te1", "mean": -2.0, "tensor": [[-2.03, 0, 0], [0, -2.03, 0], [0, 0, -1.94]]}, {"site": "Te2", "mean": -1.99, "tensor": [[-2.0, 0, 0], [0, -2.0, 0], [0, 0, -1.98]]}, {"site": "Te3", "mean": -2.0, "tensor": [[-1.97, 0, 0], [0, -1.97, 0], [0, 0, -2.05]]}, {"site": "Te4", "mean": -2.0, "tensor": [[-1.97, 0, 0], [0, -1.97, 0], [0, 0, -2.05]]}, {"site": "Te5", "mean": -2.0, "tensor": [[-1.99, 0, 0], [0, -1.99, 0], [0, 0, -2.01]]}, {"site": "Te6", "mean": -2.05, "tensor": [[-1.88, 0, 0], [0, -1.88, 0], [0, 0, -2.4]]}, {"site": "Te7", "mean": -2.0, "tensor": [[-1.98, 0, 0], [0, -1.98, 0], [0, 0, -2.06]]}, {"site": "Te8", "mean": -2.0, "tensor": [[-1.97, 0, 0], [0, -1.97, 0], [0, 0, -2.05]]}, {"site": "Te9", "mean": -2.0, "tensor": [[-1.97, 0, 0], [0, -1.97, 0], [0, 0, -2.06]]}, {"site": "Te10", "mean": -2.04, "tensor": [[-1.87, 0, 0], [0, -1.87, 0], [0, 0, -2.39]]}], "infrared_active_frequencies_cm-1": [15, 15, 25, 28, 31, 34, 38, 38, 38, 40, 41, 73, 75, 103, 105, 125, 126, 135, 153, 153, 161, 169, 170, 170, 170, 171, 172, 173, 174, 175, 179, 183, 187, 192, 197, 199, 202, 203], "permittivity_that_each_adds": [0.0, 0.0, 0.0, 0.0, 0.01, 0.0, 0.0, 0.0, 0.0, 0.0, 0.0, 0.0, 0.0, 0.0, 0.0, 0.01, 0.0, 0.0, 0.0, 0.22, 0.22, 0.0, 0.0, 0.0, 0.0, 0.0, 0.07, 0.18, 0.01, 1.11, 0.6, 0.04, 0.0, 0.0, 0.0, 0.0, 0.01, 0.0], "other_optical_frequencies_cm-1": [], "highest_polar_longitudinal_frequency_cm-1": 205}, "measured": ["Measured on Cd0.2Zn0.8Te (alloy, F-43m): zone-centre LO phonon 201 cm⁻¹ (single crystal, 293 K, main mode of mixed crystal, IR reflectivity).", "Measured on Cd0.2Zn0.8Te (alloy, F-43m): zone-centre LO phonon 154 cm⁻¹ (single crystal, 293 K, gap mode of Cd, not main mode, IR reflectivity)."], "structure": {"cell": {"a": 4.34, "c": 35.983}, "sites": [["Cd", "1a", 0, 0, 0], ["Cd", "1a", 0, 0, 0.2073], ["Zn", "1a", 0, 0, 0.4069], ["Zn", "1a", 0, 0, 0.602], ["Zn", "1a", 0, 0, 0.7971], ["Zn", "1b", "1/3", "2/3", 0.1017], ["Zn", "1b", "1/3", "2/3", 0.3093], ["Zn", "1b", "1/3", "2/3", 0.5044], ["Zn", "1b", "1/3", "2/3", 0.6995], ["Zn", "1b", "1/3", "2/3", 0.8944], ["Te", "1a", 0, 0, 0.0779], ["Te", "1a", 0, 0, 0.2852], ["Te", "1a", 0, 0, 0.4802], ["Te", "1a", 0, 0, 0.6754], ["Te", "1a", 0, 0, 0.8705], ["Te", "1b", "1/3", "2/3", 0.1748], ["Te", "1b", "1/3", "2/3", 0.3827], ["Te", "1b", "1/3", "2/3", 0.5778], ["Te", "1b", "1/3", "2/3", 0.7729], ["Te", "1b", "1/3", "2/3", 0.9675]], "relaxed_in": "r²SCAN+rVV10", "starting_structure": "a calculated one from the Alexandria database"}, "ground_state": {"method": "r²SCAN+rVV10", "program": "dft", "energy_above_hull_meV_per_atom": 18, "magnetic_order": "none"}, "notes_on_the_results": {"notes": ["The least direct gap is only 1.42 eV in r²SCAN+rVV10, whose gaps are usually too narrow, so the electronic permittivity and the figures that grow with it may be too large. In our tests r²SCAN's ε∞ was 7% above measurement in GaAs, but 29% in Cu₂O, whose band edge has d states.", "Of the 2.49 that the ions add to the mean permittivity, 1.11 comes from the vibration at 175 cm⁻¹ (kinetic energy 66% Zn and 34% Te), 0.60 from that at 179 cm⁻¹ (69% Zn and 31% Te) and 0.22 from that at 161 cm⁻¹ (46% Te and 46% Cd). The lowest vibration that adds 0.1 or more is at 153 cm⁻¹ (50% Te and 50% Cd), and adds 0.22. The polar vibrations' mean frequency, weighted by what each adds and taken over inverse squares, is 172 cm⁻¹. That leaves out those under 153 cm⁻¹, which together add only 0.03.", "The lowest optical vibration's kinetic energy is 62% Te, 25% Zn and 12% Cd, and the highest one's 66% Zn and 34% Te.", "The lowest frequency is too near zero to tell whether the crystal would distort, since for such a vibration a real one under 20 cm⁻¹ can't be told from an imaginary one.", "The remaining notes are on the crystal's structure and ground state.", "The ground state's band edges weren't searched for again with spin–orbit coupling, so its gap with that may be too wide."]}, "run_times": {"this_property": ["r²SCAN+rVV10 finite-difference Γ-point phonons with their ground state (20 atoms, 49 k-points): 7.7 min on 16 vCPUs (AMD EPYC).", "r²SCAN DFPT permittivity and Born charges with their ground state (20 atoms, 49 k-points, 242-point k-mesh for the density and further k-points of its own for the field's response): 10 s on one H100 GPU.", "Together these used 2.0 vCPU-hours and 10 s of an H100."]}}